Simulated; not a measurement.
{"formula": "Si3N4", "space_group": "P6_3/m", "property": "point defect", "of": {"defect": "Au on Si's site"}, "method": {"name": "DD-RSH-CAM supercell at one k-point, with the atoms relaxed from where r²SCAN left them after a search in PBEsol, and corrected for its size", "program": "VASP 6.6.1, with our DFT code for the band gap and the permittivities, and pydefect 0.10.1 for the correction", "known_error": "Only four levels of V to Ni in semiconductors were checked, which were 0.5 eV from measured ones on average and up to 1.2; those tests had no relaxation in the hybrid and no 4d or 5d guest. This method failed a later check on impurities of many sorts, though it would have passed without the cases in Ge. It missed 6 of 24 measured levels, and we allowed at most a fifth. With each missed one put at a band edge, it was off by 19% of the gap on average, and a guess of mid-gap by 28%. That leaves out 82 more, which it hadn't settled or hadn't been run for. Of the 17 in hosts other than Ge it missed 3, and was off by 14%, against that guess's 25%."}, "notes": ["Where Au has a partly filled d or f shell, its levels are less sure, since its starting structures and spins come from semilocal functionals, and a hybrid too can misplace such a shell.", "Each charge's spin was chosen at a k-point that splits degenerate levels, and in PBEsol unless another came close there, so a higher one may be the true one. Only the nearest neighbours are listed, so longer bonds may be left out.", "Spin–orbit coupling is left out, though it is strong in the 5d shell of Au, so any level or spin that involves that shell is less sure.", "The remaining notes are on the crystal's structure and ground state.", "The gap in r²SCAN is typically 20 to 30% too narrow, by our tests."], "caution": "Some of these results are doubtful; see the notes after them.", "structure": {"cell": {"a": 7.606, "c": 2.906}, "sites": [["Si", "6h", 0.1755, 0.4061, 0.25], ["N", "2c", "1/3", "2/3", 0.25], ["N", "6h", 0.3303, 0.2991, 0.25]], "relaxed_in": "r²SCAN", "starting_structure": "a measured one from the Crystallography Open Database"}, "values": {"host_band_gap_eV": 6.92, "stable_charges": [1, 0, -1, -2, -3], "transition_levels": [{"charges": "+1/0", "above_valence_band_eV": 1.07, "below_conduction_band_eV": 5.85}, {"charges": "0/-1", "above_valence_band_eV": 1.85, "below_conduction_band_eV": 5.07}, {"charges": "-1/-2", "above_valence_band_eV": 2.75, "below_conduction_band_eV": 4.16}, {"charges": "-2/-3", "above_valence_band_eV": 4.13, "below_conduction_band_eV": 2.79}], "capture_of_a_carrier": {"charge_before": -3, "captures": "hole", "zero_phonon_line_eV": 4.13, "relaxation_energy_eV": 1.01, "mean_phonon_energy_meV": 68, "huang_rhys_factor": null, "classical_barrier_to_nonradiative_capture_eV": 2.39, "emission_peak_if_radiative_eV": 3.12, "emission_width_at_300_K_eV": 0.66}}, "ground_state": {"method": "r²SCAN", "program": "our DFT code", "energy_above_hull_meV_per_atom": 0, "magnetic_order": "none"}, "notes_on_the_results": {"notes": ["Charges from +3 to −3 were calculated, in a supercell of 84 atoms whose images lie 9.6 Å apart. There, at one mean-value k-point, away from Γ, VASP relaxed 39 defect structures with PBEsol, and then, with r²SCAN, the best at each charge that the defect held. A relaxation stops, often at its first step in the second functional, once it is predicted to gain under 4 meV more in the first or 8 meV in the second, and that gain is counted. One that runs out of steps may have up to 50 meV left. The size correction (after Kumagai and Oba) uses a static permittivity of 7.7.", "VASP then relaxed the perfect cell and seven of the defect's structures in DD-RSH-CAM, on the same lattice. The perfect cell's atoms moved by up to 0.01 Å, which gained 0.00 eV, and the defect's structures were given the same moves beforehand. The valence-band top is the perfect cell's highest level, moved by r²SCAN's step from its k-point to the true top. The gap of 6.92 eV is DD-RSH-CAM's by our DFT code on r²SCAN's structure, plus the 0.01 eV by which relaxing widened it at the cell's k-point. DD-RSH-CAM's share of exact exchange falls from 100% at short range to 25% at long range, which is the inverse of the crystal's electronic permittivity, and is half way between at 0.3 Å.", "With r²SCAN, VASP also ran the states that are stable or nearly so in a larger supercell, of 168 atoms whose images lie 13.2 Å apart, but at a charge of +2, a carrier that was held in the first cell didn't stay localised there. So they all keep the first cell's energies, of which that state's is less sure than usual.", "As the Fermi level rises through the gap, the defect's charge goes from +1 to 0, then −1, then −2, then −3. (+1/0) lies 1.07 eV above the valence-band top and 5.85 eV below the conduction-band bottom. (0/−1) lies 1.85 eV above the valence-band top and 5.07 eV below the conduction-band bottom. (−1/−2) lies 2.75 eV above the valence-band top and 4.16 eV below the conduction-band bottom. (−2/−3) lies 4.13 eV above the valence-band top and 2.79 eV below the conduction-band bottom.", "Counting from the valence-band top, the study from r²SCAN's energies, in HSE06's gap of 5.8 eV, has (+1/0) at 0.68 eV; (0/−1) at 1.57 eV; (−1/−2) at 2.61 eV; (−2/−3) at 3.38 eV. That puts (+1/0) 5.09 eV, (0/−1) 4.20 eV, (−1/−2) 3.16 eV and (−2/−3) 2.39 eV below HSE06's conduction-band bottom.", "At a charge of −1, it has 4 N at 1.95 to 2.23 Å, where Si had 4 N at 1.73 Å, and lies 0.4 Å off the site. At a charge of −2, with one unpaired electron and 80% of the atoms' spin on one Au and one N, it has 4 N at 2.04 to 2.17 Å, where Si had 4 N at 1.73 Å. At a charge of 0, with one unpaired electron and 68% of the atoms' spin on one N and one Au, it has 4 N at 1.95 to 2.18 Å, where Si had 4 N at 1.73 Å, and lies 0.4 Å off the site. At a charge of −3, it has 3 N at 2.02 to 2.25 Å, where Si had 4 N at 1.73 Å (of which 1 N is now 2.47 Å away), and lies 0.6 Å off the site. At a charge of +1, with two unpaired electrons and 71% of the atoms' spin on two N and one Au, it has 4 N at 1.95 to 2.20 Å, where Si had 4 N at 1.73 Å, and lies 0.4 Å off the site.", "The defect's own relaxation in DD-RSH-CAM gained 0.15 eV at +3, 0.41 eV at +2, 0.09 eV at +1, 0.05 eV at 0, 0.04 eV at −1, 0.09 eV at −2 and 0.19 eV at −3.", "At a charge of −3 the defect can capture a hole from the valence-band top, which frees 4.13 eV. The atoms then move, by 5.7 amu^½ Å in mass-weighted distance, and give 1.01 eV to phonons, so the emission peaks at 3.12 eV. Of that relaxation, 0.23 eV is the correction for the cell's size, mostly for the ions' polarisation beyond it. The motion and its forces are only those within the cell. By the forces that set off that motion, the phonons' mean energy is 68 meV, and so the Huang–Rhys factor is 15. That makes the band 0.62 eV wide at half its height in the cold, and 0.66 eV at 300 K. The two states' parabolas cross 2.4 eV up, which is the classical barrier to capture without light. Any error in DD-RSH-CAM's gap passes into these energies. Stiff modes rule the phonons' mean energy, and far softer ones the atoms' motion, so that Huang–Rhys factor can't be trusted. This isn't the light of a transition within Au's own d or f shells, which wasn't calculated. This hybrid's light wasn't checked against measurement.", "In r²SCAN another spin lay about as low at a charge of +1 and −1. The hybrid may not have been run with that spin, so such a charge may be more stable than it seems here.", "The functionals r²SCAN, HSE06 and DD-RSH-CAM agree that this defect can turn positive (a donor level) or negative (an acceptor level), and that it is stable at a charge of +1, 0, −1, −2 and −3. A level counts here however deep it is, and needn't dope the crystal. Of the levels that can be compared, (+1/0) differs most: r²SCAN, HSE06 and DD-RSH-CAM put it 12%, 7% and 15% of the way up their gaps, and differ by 8% of the gap. These results aren't independent: each hybrid starts from r²SCAN's structures and spins and tries no other charge, and r²SCAN takes HSE06's band edges.", "Across a series of dopants on Si's site in this crystal, r²SCAN, HSE06 and DD-RSH-CAM mostly agree on the trend of the levels that all three give as values. Among 17 dopants, 121 pairs of those levels have the same charges and lie at least 5% of the gap apart in some functional, and all three put 120 of these pairs in the same order. That leaves out any level that one of them doesn't settle, on which they may agree less. On whether a dopant can turn positive, negative, both or neither anywhere in the gap, they agree for 11 of the 12 whose stable charges all three give."]}, "run_times": {"this_property": ["Our DFT code, r²SCAN DFPT permittivity and Born charges with their ground state (14 atoms, 72 k-points, further k-points of its own for the field's response): 6 s on 16 vCPUs (Intel Xeon).", "Our DFT code, RPA@r²SCAN dielectric matrix at one q-point with its ground state (14 atoms, 3 k-points, 1,307 empty bands, 150 eV screening cutoff): 10 s on 16 vCPUs (AMD EPYC).", "Our DFT code, DD-RSH-CAM single point (14 atoms, 63 k-points): 14 s on 16 vCPUs (AMD EPYC).", "Our DFT code, DD-RSH-CAM's screened stand-in single point with band energies (14 atoms, 63 k-points, bands at 6 k-points): 41 s on 16 vCPUs (AMD EPYC).", "Our DFT code, r²SCAN single point (14 atoms, 72 k-points): 5 s on 4 vCPUs (AMD EPYC).", "Our DFT code, HSE06 single point with band energies (14 atoms, 63 k-points, bands at 6 k-points): 34 s on 16 vCPUs (AMD EPYC).", "Our DFT code, r²SCAN single point with band energies (14 atoms, 160 k-points, bands at 4 k-points): 6 s on 4 vCPUs (AMD EPYC).", "Our DFT code, r²SCAN DFPT Γ-point phonons, permittivity and Born charges with their ground state (14 atoms, 72 k-points, further k-points of its own for the field's response): 18 s on 16 vCPUs (AMD EPYC).", "pydefect, finite-size charge corrections, 58 runs: 1 to 3 s each on 4 vCPUs, summing to 2.4 min.", "Its runs, timed or not, include those on the perfect crystal, and the semilocal search for the defect's structures."]}}